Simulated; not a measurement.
{"formula": "CdAl4As4Se", "space_group": "R3m", "property": "doping limits", "method": {"name": "r²SCAN supercells of the charged native defects, at one k-point, corrected for their size, and set against HSE06's band edges", "program": "VASP 6.6.1, with our DFT code for the band edges and the permittivity, and pydefect 0.10.1 for the correction", "known_error": "Where two crystals' limits differed by 0.75 eV or more, the one with the lower value had reached the higher measured carrier density in 26 of 26 p-type pairs, mostly against three oxides, and 36 of 47 n-type ones, and in wide gaps the limits can be too hopeful by 0.7 eV or more."}, "notes": ["A limit is the Fermi level at which the first of these native defects costs nothing, and says nothing of whether a dopant dissolves or is shallow.", "The remaining notes are on the crystal's structure and ground state.", "The gap in r²SCAN is typically 20 to 30% too narrow, by our tests."], "values": {"host_band_gap_eV": 2.24, "p_type_limit_above_valence_band_eV": 0.49, "n_type_limit_below_conduction_band_eV": 0.46, "growth_for_these_limits": "the best for each doping"}, "structure": {"cell": {"a": 4.05, "c": 50.354}, "sites": [["Cd", "3a", 0, 0, 0], ["Al", "3a", 0, 0, 0.1964], ["Al", "3a", 0, 0, 0.4], ["Al", "3a", 0, 0, 0.5944], ["Al", "3a", 0, 0, 0.7982], ["As", "3a", 0, 0, 0.0512], ["As", "3a", 0, 0, 0.2455], ["As", "3a", 0, 0, 0.4491], ["As", "3a", 0, 0, 0.8473], ["Se", "3a", 0, 0, 0.642]], "relaxed_in": "r²SCAN", "starting_structure": "a calculated one, made by putting other elements into a structure from the Materials Project or the Crystallography Open Database and relaxing it with the learned potential PET-OMat"}, "ground_state": {"method": "r²SCAN", "program": "our DFT code", "energy_above_hull_meV_per_atom": 11, "magnetic_order": "none"}, "notes_on_the_results": {"notes": ["The limits are from vacancies of Cd, Al, As and Se; interstitial Cd, Al, As and Se; the antisites Se on As, Se on Cd, Se on Al, As on Cd, As on Al, Cd on Se, Cd on As, Al on Se, Al on Cd, As on Se, Cd on Al and Al on As. Of the sites of Al and As, only three each were calculated. Net charges are in brackets, with any spin. With its electrons paired, each is taken at its usual charges, or, if it has none, at growing charges of both signs, up to one that is too great for it, and beyond 4 only as far as its ions' full charges lead. Unpaired electrons are tried where one of those states has a level for them. A listed state needn't be the defect's stable one anywhere in the gap, and at a high charge may include carriers that the host traps beside it. The supercell has 70 atoms, and its images lie 10.7 Å apart. There, at one mean-value k-point, away from Γ, VASP relaxed 156 defect structures with PBEsol, and then, with r²SCAN, each defect's best at each charge that it held. A relaxation stops, often at its first step in the second functional, once it is predicted to gain under 4 meV more in the first or 8 meV in the second, and that gain is counted. One that runs out of steps may have up to 50 meV left. The size correction (after Kumagai and Oba) uses a static permittivity of 10.2 to 10.5 by axis.", "Aligned by the mean electrostatic potential, HSE06's valence-band top lies 0.24 eV below r²SCAN's, and its conduction-band bottom 0.07 eV above r²SCAN's, whose gap is 1.93 eV with the supercell's settings. The chemical potentials are bounded by the crystal's competing phases, calculated in our DFT code with r²SCAN at 0 K. Any lower form of its own formula is ignored. These energies put the crystal 11 meV per atom above its competing phases of other formulas, which is within the functional's error, so it is taken as level with them, which narrows the chemical potentials' range or fixes them.", "p-type limit: 0.49 eV, counted from the valence-band top into the gap. With the Fermi level there, Al on Cd (+) costs nothing. This is with chemical potentials, counted from the elements at 0 K, of −0.23 eV for Cd, −1.14 eV for Al, −0.11 eV for As and −1.30 eV for Se, in equilibrium with solid AlAs from the Materials Project, solid CdSe from the Materials Project, solid Cd₃As₂ from the Materials Project and solid CdAs₂ from the Materials Project.", "In that growth, with the Fermi level at the valence-band top, the formation energies, in the order in which the donors would pin it, are −0.49 eV for Al on Cd (+), −0.37 eV for Se on As (+), −0.26 eV for As on Al (2+), 0.44 eV for interstitial Cd (2+), 0.87 eV for interstitial Al (3+), 0.65 eV for the Se vacancy (2+), 0.81 eV for Cd on Se (2+), 0.41 eV for As on Al (+, spin 1/2), 1.86 eV for the As vacancy (3+), 1.92 eV for Cd on As (3+), 2.15 eV for interstitial As (3+), 2.25 eV for Al on Se (3+), 2.46 eV for Se on Al (3+), 1.81 eV for interstitial Al (2+, spin 1/2), 2.04 eV for interstitial As (2+, spin 1/2), 2.10 eV for Se on Al (2+, spin 1/2), 2.30 eV for Cd on As (2+, spin 1/2), 2.47 eV for the As vacancy (2+, spin 1/2), 2.50 eV for Al on Se (2+, spin 1/2), 1.55 eV for Cd on Se (+, spin 1/2), 1.63 eV for As on Cd (+), 1.79 eV for interstitial Cd (+, spin 1/2), 2.18 eV for interstitial As (+), 2.32 eV for Se on Al (+), 4.73 eV for Se on Cd (2+), 2.41 eV for the As vacancy (+), 2.97 eV for Al on Se (+), 2.99 eV for Cd on As (+) and 3.86 eV for Se on Cd (+, spin 1/2). Where a defect costs more at a greater charge, by these energies it never takes that charge with the Fermi level in the gap. Al on Cd (+) has 3 Se at 2.41 Å and 1 As at 2.49 Å, where Cd had 1 As at 2.58 Å and 3 Se at 2.65 Å.", "n-type limit: 0.46 eV, counted from the conduction-band bottom into the gap. With the Fermi level there, Cd on Al (−) costs nothing. This is with chemical potentials, counted from the elements at 0 K, of 0.00 eV for Cd, −0.35 eV for Al, −0.90 eV for As and −1.53 eV for Se, in equilibrium with elemental Cd, solid AlAs from the Materials Project, solid CdSe from the Materials Project and solid CdAl₂Se₄ from the Materials Project.", "In that growth, with the Fermi level at the conduction-band bottom, the formation energies, in the order in which the acceptors would pin it, are −0.46 eV for Cd on Al (−), −0.52 eV for the Cd vacancy (2−), −0.18 eV for As on Se (−), 0.20 eV for the Se vacancy (2−), 0.33 eV for the Al vacancy (3−), 0.54 eV for the Se vacancy (−, spin 1/2), 1.10 eV for the Al vacancy (2−, spin 1/2), 0.77 eV for the Cd vacancy (−, spin 1/2), 2.51 eV for the As vacancy (3−), 1.76 eV for Cd on Se (2−), 1.99 eV for Al on As (2−), 3.06 eV for Al on Se (3−), 3.17 eV for Cd on As (3−), 2.24 eV for the As vacancy (2−, spin 1/2), 2.29 eV for Al on Se (2−, spin 1/2), 2.76 eV for Cd on As (2−, spin 1/2), 4.50 eV for interstitial As (3−), 3.34 eV for interstitial Se (2−), 1.78 eV for Cd on Se (−, spin 1/2), 2.12 eV for Al on Se (−), 2.13 eV for the As vacancy (−), 4.34 eV for interstitial As (2−, spin 1/2), 2.49 eV for Al on As (−, spin 1/2), 2.63 eV for Cd on As (−), 3.09 eV for interstitial As (−) and 4.11 eV for interstitial Se (−, spin 1/2). Where a defect costs more at a greater charge, by these energies it never takes that charge with the Fermi level in the gap. Cd on Al (−) has 3 As at 2.61 Å and 1 Se at 2.64 Å, where Al had 1 Se at 2.40 Å and 3 As at 2.47 Å.", "The Se vacancy (+), Se on Cd (4+), Se on Cd (3+), As on Cd (3+), As on Cd (2+), Cd on Se (4+), Cd on Se (3+), Cd on As (5+), Cd on As (4+), Al on Se (5+) and Al on Se (4+) are left out, since each doesn't hold that charge here, and takes electrons from the valence band or from distant atoms. Cd on Se (4−) and Cd on Se (3−) are left out, since each doesn't hold that charge here, and gives electrons to the conduction band or to distant atoms. Whether a defect holds a charge was tested only in PBEsol or r²SCAN, so a state that is left out might be held with the Fermi level between r²SCAN's band edge and HSE06's. A hole or an electron in a wide orbital that is made of a band's own states is taken to move with that band's edge from r²SCAN to HSE06. The formation energies above include that change, which is 0.95 eV for Se on Cd (2+), 0.24 eV for Se on Cd (+, spin 1/2) and 0.14 eV for Al on Se (3−)."]}, "run_times": {"this_property": ["Our DFT code, r²SCAN single point (10 atoms, 49 k-points): 10 s on 4 vCPUs (AMD EPYC).", "Our DFT code, HSE06 single point with band energies (10 atoms, 49 k-points, bands at 1 k-point): 46 s on 16 vCPUs (AMD EPYC).", "Our DFT code, r²SCAN single point with band energies (10 atoms, 100 k-points, bands at 4 k-points): 12 s on 4 vCPUs (AMD EPYC).", "Our DFT code, r²SCAN DFPT Γ-point phonons, permittivity and Born charges with their ground state (10 atoms, 100 k-points, 675-point k-mesh for the density and further k-points of its own for the field's response): 54 s on 16 vCPUs (AMD EPYC).", "pydefect, finite-size charge corrections, 211 runs: 2 to 4 s each on 4 vCPUs, summing to 8.3 min.", "Its runs, timed or not, include those on the perfect crystal, and any on an element, but not those behind its hull of competing phases."]}}